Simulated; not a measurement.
{"formula": "CuMnO2", "space_group": "C2/m", "property": "the elastic constants, and the bulk, shear and Young's moduli", "method": {"name": "small strains, starting from the crystal as relaxed in RPBE", "program": "our DFT code", "run_in": "RPBE", "as_run": ["Our DFT code strained the relaxed crystal, in RPBE."], "by_quantity": ["bulk modulus: RPBE, Hill's mean"], "in_general": "The cell is strained slightly along each independent direction, its atoms are relaxed, and the elastic constants are read from the stresses, in the ground state's own method and magnetic order. The moduli are Hill's means for a dense polycrystal at 0 K. They say how a perfect crystal gives at first, and nothing of when it yields or breaks. Our DFT code, VASP or ABINIT gives the forces and stresses, and our own scripts fit the constants to them. Outside our DFT code they also relax the atoms, and they correct VASP's stress for its cutoff."}, "notes": ["Our DFT code strained the relaxed crystal, in RPBE."], "caution": "Some of these results are doubtful; see the notes after them.", "structure": {"cell": {"a": 5.894, "b": 2.91, "c": 5.959, "beta": 103.55}, "sites": [["Cu", "2a", 0, 0, 0], ["Mn", "2d", 0, 0.5, 0.5], ["O", "4i", 0.0876, 0, 0.3208]], "relaxed_in": "RPBE", "starting_structure": "a calculated one from the Materials Project"}, "values": {"bulk_modulus_in_GPa": 82, "shear_modulus_in_GPa": 36, "Young's_modulus_in_GPa": 95}, "notes_on_the_results": {"notes": ["Elastic constants in GPa (atoms relaxed under strains of about 1%, x along a and y in the plane of a and b, averaged over magnetic domains): C₁₁ = 66.0, C₁₂ = 38.6, C₁₃ = 45.9, C₂₂ = 222, C₂₃ = 87.0, C₃₃ = 285, C₄₄ = 29.0, C₅₅ = 17.0, C₆₆ = 34.0, C₁₅ = −2.4, C₂₅ = −1.4, C₃₅ = −2.2, C₄₆ = −3.8.", "A polycrystal, by Hill's mean: bulk modulus 81.7 GPa, shear modulus 36.2 GPa, Young's modulus 94.7 GPa, Poisson's ratio 0.31. The crystal is so anisotropic that the mean is only a rough guide, since Reuss's and Voigt's bounds put the bulk modulus between 61.6 and 102 GPa and the shear modulus between 29.7 and 42.8 GPa."]}, "run_times": {"this_calculation": ["Our DFT code, RPBE relaxation in a fixed cell for the elastic constants, 13 runs (8 atoms, 594 k-points, spin-polarised): from 19 s (3 steps) to 46 s (4 steps) on 16 vCPUs, summing to 6.0 min."]}}